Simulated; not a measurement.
{"formula": "Li6CrBr8", "space_group": "I4/mmm", "property": "effective masses", "method": {"name": "r²SCAN+U without spin–orbit coupling or phonons, as the bare bands' conductivity masses, averaged over each edge's carriers at 300 K", "program": "The DFT code and BoltzTraP2 26.3.1", "known_error": "We have no test on magnets, whose masses depend strongly on the functional and the U."}, "notes": ["A carrier's mass is the harmonic mean over directions.", "The distance to the next band is the least at one k-point, among the states within 0.1 eV of the edge.", "A density-of-states mass is that of one band with both spins which would hold as many carriers.", "The moments are held in their order, which a real crystal may have lost at 300 K. Another order, even of nearly the same energy, can halve or double a heavy mass.", "These masses can depend strongly on the U, and with the same U two codes differed by a quarter in one of our tests. Real carriers in such a crystal may hop as small polarons, which are left out.", "Coordinates of k are in the reciprocal axes of the conventional cell.", "The remaining notes are on the crystal's structure and ground state.", "In our tests on five chlorides and bromides, the gap in r²SCAN with a U was up to 1.5 eV too narrow.", "r²SCAN+U can choose the wrong magnetic order, or give one to a crystal that really has none.", "With a U, an order of the d orbitals can distort a crystal far more than it really does."], "caution": "Some of these results are doubtful; see the notes after them.", "structure": {"cell": {"a": 7.68, "c": 11.227}, "sites": [["Li", "4c", 0, 0.5, 0], ["Li", "8f", 0.25, 0.25, 0.25], ["Cr", "2a", 0, 0, 0], ["Br", "4d", 0, 0.5, 0.25], ["Br", "4e", 0, 0, 0.257], ["Br", "8h", 0.2379, 0.2379, 0]], "relaxed_in": "r²SCAN+U (U = 1 eV on Cr)", "starting_structure": "a calculated one from the Alexandria database"}, "values": {"electron_mass_mₑ": 2.7, "electron_masses_by_direction_mₑ": {"in the ab plane": 1.9, "along c": 12}, "electron_density_of_states_mass_mₑ": 2.4, "effective_density_of_conduction_states_at_300_K_per_cm3": 9.2e+19, "conduction_bottom_at": "zone-boundary point k = (0.5, 0.5, 0.5)", "distance_to_the_next_conduction_band_of_its_spin_eV": 3.78, "distance_to_the_conduction_bottom_of_the_other_spin_eV": 2.23, "hole_mass_mₑ": 2.7, "hole_masses_by_direction_mₑ": {"in the ab plane": 4.0, "along c": 1.6}, "hole_density_of_states_mass_mₑ": 1.6, "effective_density_of_valence_states_at_300_K_per_cm3": 5.2e+19, "valence_top_at": "Γ", "distance_to_the_next_valence_band_of_its_spin_eV": 1.29, "distance_to_the_valence_top_of_the_other_spin_eV": 1.99}, "ground_state": {"method": "r²SCAN+U", "program": "dft", "energy_above_hull_meV_per_atom": 12, "magnetic_order": "ferromagnetic"}, "notes_on_the_results": {"notes": ["The gap of these bands, 1.04 eV, is well under HSE06's, 2.57, but HSE06 can overstate the gaps of such compounds, so either may be the nearer.", "The remaining notes are on the crystal's structure and ground state.", "The crystal's relaxation began in space group Fm-3m with 15 atoms in the primitive cell, and didn't keep that symmetry."]}, "run_times": {"this_property": ["r²SCAN+U single point with band energies, 4 runs (15 atoms, 256 k-points, spin-polarised): from 11 s (bands at 27 k-points) to 1.8 min (bands at 320 k-points) on 16 vCPUs, summing to 2.8 min.", "BoltzTraP2, band interpolation and Boltzmann transport (15 atoms, 2 bands, 147 irreducible k-points): 3 s on 4 vCPUs (Intel Xeon).", "Together these used 45 vCPU-minutes."]}}